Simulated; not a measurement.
{"formula": "CsTlPuSe3", "space_group": "P2_1/m", "property": "electric field gradients and quadrupole couplings", "method": {"name": "r²SCAN+rVV10", "program": "dft", "known_error": "In our tests on 74 crystals, none a known magnet or with a U, 83 quadrupole couplings lay typically 10% from the measured ones, but small ones can be far off, and in four salts with nearly degenerate d orbitals Fe's Mössbauer splittings were mostly 1.6 to 3 times too large."}, "notes": ["The gradients are for atoms at rest. Vzz is the tensor's principal value of largest size. A coupling is the size of eQVzz/h, for the isotope's tabulated quadrupole moment Q (Stone, IAEA, INDC(NDS)-0833, 2021). A site's number counts its element's sites in the structure's order.", "Spin–orbit coupling is left out, which can move the gradients at and beside Tl and Pu. In our tests it moved some heavy elements' by next to nothing, and Bi's in Bi₂Se₃ by over half.", "We haven't compared a gradient at Tl with measurement, so the known error doesn't cover it.", "The gradients are those of the magnetic state, whose order, uneven filling of the orbitals or slight distortion can give a site a gradient or an asymmetry that the structure's symmetry forbids. Where it makes a site's atoms differ, the largest is given. An NQR line leaves out the hyperfine field of that order, which would split it.", "The remaining notes are on the crystal's structure and ground state.", "A partly filled 5f shell has several states in r²SCAN, and a calculation can end in one that is up to 0.1 eV per atom above the lowest, with another gap and another ranking of the magnetic orders.", "r²SCAN puts the filled 5f levels of plutonium too high and the empty ones too low, so the real gap may be much wider than r²SCAN's. The ground state leaves out spin–orbit coupling, which may narrow or close its gap.", "r²SCAN+rVV10 can choose the wrong magnetic order, or give one to a crystal that really has none."], "caution": "Some of these results are doubtful; see the notes after them.", "values": {"sites": {"Cs": {"Vzz_1e21_V_per_m2": -11.7, "asymmetry": 0.05, "Vzz_axis": "at 41° to its shortest bond (to Se)", "isotope": "133Cs", "quadrupole_coupling_size_MHz": 0.972, "highest_NQR_line_MHz": 0.208}, "Tl": {"Vzz_1e21_V_per_m2": -8.01, "asymmetry": 0.15}, "Pu": {"Vzz_1e21_V_per_m2": null}, "Se1": {"Vzz_1e21_V_per_m2": -6.15, "asymmetry": 0.54}, "Se2": {"Vzz_1e21_V_per_m2": 2.77, "asymmetry": 0.88}, "Se3": {"Vzz_1e21_V_per_m2": 1.1, "asymmetry": 0.16}}}, "structure": {"cell": {"a": 8.907, "b": 4.319, "c": 10.327, "beta": 96.81}, "sites": [["Cs", "2e", 0.089, 0.25, 0.1851], ["Tl", "2e", 0.7484, 0.25, 0.5075], ["Pu", "2e", 0.4142, 0.25, 0.8286], ["Se", "2e", 0.15, 0.25, 0.6681], ["Se", "2e", 0.4766, 0.25, 0.3098], ["Se", "2e", 0.6871, 0.25, 0.014]], "relaxed_in": "r²SCAN+rVV10", "starting_structure": "a calculated one from the Alexandria database"}, "ground_state": {"method": "r²SCAN+rVV10", "program": "dft", "energy_above_hull_meV_per_atom": 26, "magnetic_order": "antiferromagnetic"}, "notes_on_the_results": {"notes": ["In 10²¹ V/m², Vzz comes out as +16.6 (asymmetry 0.72) at Pu. That isn't given as a value, since the f shell may be partly filled, and this calculation can't be relied on for which of its orbitals are filled.", "Where the asymmetry is near 1, Vzz's sign and axis say little.", "The remaining notes are on the crystal's structure and ground state.", "The ground state's moments on plutonium are the spins alone, without the orbital moments that spin–orbit coupling brings. The real moments on plutonium, and their order, may be quite different, or they may vanish."]}, "run_times": {"this_property": ["r²SCAN+rVV10 single point with electric field gradients (24 atoms, 50 k-points, spin-polarised): 57 s on 16 vCPUs (AMD EPYC)."]}}